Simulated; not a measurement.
{"formula": "TlGaCl4", "space_group": "Pnma", "property": "pair of antisites", "of": {"defect": "Ga and Tl on each other's sites", "charge": 0}, "method": {"name": "r²SCAN+rVV10 supercell, relaxed in a fixed cell", "program": "dft", "known_error": "It wasn't checked against measurement; in our tests larger cells changed it by up to 0.52 eV, and may change it by more where the two atoms aren't neighbours or leave their sites."}, "notes": ["Only the neutral defect was calculated, though in a crystal with a gap a charged one may cost less.", "The values leave out spin–orbit coupling.", "The remaining notes are on the crystal's structure and ground state.", "Without spin–orbit coupling, the gap in r²SCAN+rVV10 of a halide of Tl or Pb is typically about 10% too narrow.", "With spin–orbit coupling a gap in r²SCAN+rVV10 is usually too narrow, so it needn't be nearer the real one than the gap without."], "structure": {"cell": {"a": 10.564, "b": 6.959, "c": 9.275}, "sites": [["Tl", "4c", 0.1923, 0.25, 0.2113], ["Ga", "4c", 0.066, 0.25, 0.6869], ["Cl", "4c", 0.2409, 0.25, 0.5625], ["Cl", "4c", 0.3971, 0.25, 0.9471], ["Cl", "8d", 0.0675, -0.0016, 0.8275]], "relaxed_in": "r²SCAN+rVV10", "starting_structure": "a calculated one from the Materials Project"}, "values": {"energy_to_exchange_two_nearby_atoms_eV": null}, "ground_state": {"method": "r²SCAN+rVV10", "program": "dft", "energy_above_hull_meV_per_atom": 0, "magnetic_order": "none"}, "notes_on_the_results": {"notes": ["Its energy isn't settled. Of the 45 atoms over 5.0 Å away, it moves 9 by more than the 0.5 Å that is allowed. The largest such move is Cl's 0.82 Å, so the supercell may be too small for it, or the crystal unstable. The crystal itself has a lower form, into which the defect lets it relax. With both atoms back on their own sites, the supercell of 72 atoms relaxes to 3 meV per atom under the crystal, or 0.20 eV in all. There Cl has moved furthest, by 0.69 Å, and to within 0.1 Å the space group is P1. In a supercell of 72 atoms that repeats every 11.6 Å, the calculation gave 3.52 eV for the exchange of Ga–Tl (4.32 Å). The swap is set against the supercell relaxed without it, which lies 0.20 eV under the undistorted crystal. A lone swap's energy in this crystal may be very different, so nothing here counts as a value. A learned potential (PET-OMat) finds the crystal itself ready to distort, as DFT does, so DFT started from the undistorted crystal. Other minima weren't looked for, and one may be lower."]}, "run_times": {"this_property": ["The learned potential PET-OMat, relaxations of a supercell with an antisite pair (72 atoms, 3 defect positions): 72 s on 16 vCPUs (AMD EPYC).", "r²SCAN+rVV10 relaxation in a fixed cell, 4 runs (72 atoms, 4 k-points): from 44 s (9 steps) to 76 s (13 steps) on 16 vCPUs (AMD EPYC), summing to 4.4 min.", "r²SCAN+rVV10 single point, 11 runs: from 17 s (24 atoms, 36 k-points) to 58 s (72 atoms, 12 k-points) on 16 vCPUs (AMD EPYC), summing to 6.7 min.", "r²SCAN+rVV10 single point (24 atoms, 12 k-points): 16 s on 4 vCPUs (AMD EPYC).", "Together these used 3.3 vCPU-hours.", "Its runs, timed or not, include those on the perfect crystal."]}}